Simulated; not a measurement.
{"film": "amorphous In–Ga–Zn oxide (In:Ga:Zn = 2:3:1)", "defect": "an oxygen vacancy", "series": "Oxygen vacancies in amorphous In–Ga–Zn oxide (In:Ga:Zn = 2:3:1), from site to site", "method": "Plane-wave PAW DFT in our DFT code, at the one k-point (¼, ¼, ¼) and at the film's own fixed lattice. r²SCAN found the structures, with the middle of a smooth cutoff at 330 eV in the searches and then at 540 eV. HSE06, DD-PBE0 and HISS are single points at those structures, at 510 eV. DD-PBE0 has 1/ε∞ = 0.282 of exact exchange, by the film's calculated ε∞, and HISS is a double range-separated hybrid. An even number of electrons was relaxed without spin, and then tested for a lower magnetic state in r²SCAN, but in the hybrids only at saddles with a narrow gap. \"HSE06, relaxed\" is no single point, but has each structure converged again in HSE06. At each charge DFT relaxed starting structures about the site, and for a full shell that stayed there a learned potential proposed more. The lowest form at the site was taken, which needn't be the lowest in the cell. Where hops were searched, it then settled, step by step, into any lower minimum that it reaches with its electrons kept, either over less than 0.2 eV or, if that minimum is no hop away, by a way no higher than its lowest hop. Values are for the settled form unless they say otherwise. A vacancy lies at that O site of the perfect film which is left over when all O are matched to those by the least movement, so it can move while trapped electrons stay on some of the same metals. An ionised one often settles at another site, and its main level then includes that move. Annealing, which wasn't done, would let an ionised one find lower sites and the glass close up further about it, and so raise its levels. A formation energy has the Fermi level at the conduction edge, counts O from ½O₂ and H from ½H₂ at rest, and has Kumagai and Oba's correction for a charge's images. A level (q/q′) is the Fermi level at which those charges tie. Levels are counted from the same method's conduction edge in the perfect cell, with its atoms at rest, so a negative one is in the gap and a positive one in the band. That edge is at Γ, from a 2×2×2 mesh. Electrons that spread over more than a quarter of the atoms are the band's, and give no value. Atoms' shares and charges, lengths and harmonic wavenumbers are r²SCAN's. A free energy adds the ideal gas and three modes for each atom that comes or goes, and no other change in the film's vibrations or edges. To see whether the glass itself had relaxed, each full shell's form was undone, with any missing O put back in the best of up to 25 holes. A form one hop away wasn't, and may include such a gain. It's the end of one of the lowest few hops, and others may end lower. In, Ga and Zn count as bonded to O within 2.65, 2.35 and 2.5 Å, and to H within 2.45, 2.2 and 2.25. A bond to O is broken or made if it passes that by 0.15 Å on both sides. Coordinates are in Å from the O, the vacant site, the H or the middle of two H.", "film's_making": "The film is modelled by 8 cubic, periodic and stoichiometric cells of 174 atoms, with no surface and no hydrogen of their own. A learned potential cooled each from a melt, at 10 K/ps from 1,900 to 700 K, at no pressure. r²SCAN relaxed the cells to zero pressure, though a cube keeps a shear stress of about 1 GPa, and aged them: it put a vacancy (neutral, and +2) or a proton at each O, or a hydride beside each metal atom, relaxed, undid that and relaxed again, and kept any form that was over 0.04 eV lower with no O–O or metal–metal bond. A wider search can still find lower ones. A sputtered or ALD film isn't made so, and its structure may differ.", "known_errors": "At 34 sites r²SCAN's search was repeated with twice the effort and another seed. Of their 60 forms, 49 kept their energy within 0.05 eV. Seven came out lower, by up to 0.4 eV (about 30% of r²SCAN's gap), and four higher, by up to 0.75. Forms in five compositions were relaxed again in cells eight times as large, in r²SCAN at the lower cutoff and with no new search. Some bare vacancies then gave their electrons to the band, and fell by 0.4 to 1.5 eV (30% of r²SCAN's gap or more), so the small cell can hold forms that a film wouldn't. They were all three neutral ones whose filled level lay within 0.3 eV of the conduction edge, three of 13 from there to 0.7, and seven of nine at +1 within 0.6, but none of 13 deeper forms. With electrons kept at the defect, 39 levels moved by 0.05 eV (root mean square; 4% of that gap), and 81 formation energies by 0.06, but 20 others, in which more than five atoms move over 0.5 Å, by 0.18 (15%). At the same structures, 16 r²SCAN levels differed in VASP by 0.04 eV, and 40 formation energies by 0.07 (root mean squares; 3 and 5% of the gap). From each method's conduction edge, 29 levels lay on average 0.57 eV higher in r²SCAN than in the RPA with G₀W₀'s edge, and 0.40 higher in HSE06 (19 and 14% of G₀W₀'s gap). DD-PBE0's and HISS's differed from the RPA's by 2 and 5% of it (root mean squares), though their gaps are 17% wider. Where the ionised vacancy barely stays at its site, how far it settles depends on the search. ", "lab_check": "We found no measured thermodynamic level or formation energy of this defect in an amorphous film, so those and their trends with composition are unchecked. In crystalline ZnO, each method makes the vacancy deep, with no stable +1 charge, as is observed. Its filled level's depth there was 32% (1.0 eV) less than its absorption peak's energy in HSE06, which misses our bar of 0.8 eV, and 9 to 11% less in DD-PBE0 and HISS. With no bar set, 53 neutral vacancies' filled levels in amorphous InGaZnO₄ were compared with the mean optical depths of states in two sorts of transistor, which were put down to vacancies only by comparison with DFT. On average HSE06's were 17 and 31% too shallow, DD-PBE0's 36 and 13% too deep, and HISS's within 15%. HSE06's gap of amorphous InGaZnO₄ is 21% under measured ones, and DD-PBE0's and HISS's are 8 to 9% over.", "cell": {"atoms": "In24 Ga36 Zn12 O102", "side_Å": 13.03, "film's_density_g/cm³": 5.81}, "site": "cell 1, site 82 (In2GaZn), an O that was chosen at random, apart from its cell's others", "that_O_in_the_perfect_film": {"its_metals_(and_how_many_O_each_has)": "Ga at 1.86 Å (4 O), Zn at 2.05 Å (4 O), In at 2.10 Å (6 O), In at 2.30 Å (6 O)", "Bader_charge_e": -1.3, "electron's_potential_energy_over_the_mean_at_O_eV": 0.0, "atoms_within_3.5_Å_xyz": "O 0.00 0.00 0.00; Ga 1.21 0.43 1.34; Zn 1.20 -1.53 -0.64; In -1.99 -0.63 0.17; In -0.20 1.45 -1.78; O 2.48 -0.21 0.17; O -1.82 0.14 -1.86; O -1.26 -2.61 -0.32; O -1.87 -0.10 2.32; O -1.45 2.65 -0.27; O 1.02 2.11 1.96; O 1.22 -0.81 2.78; O 1.28 2.76 -1.15; O 0.75 -2.43 -2.30"}, "cell's_gap_eV": {"r²SCAN": 1.36, "HSE06": 2.52, "DD-PBE0": 3.54, "HISS": 3.45, "HSE06, relaxed": 2.57}, "calculated_static_permittivity_in_the_correction": 12.9, "charges": [{"charge": "+2", "starting_structures": "27, of which 9 went to another place or bonding", "film's_change": {"furthest_move": "Zn by 2.40 Å", "move_over_0.5_Å": "1 Zn, 4 O, 1 In and 1 Ga", "bonds_broken": "1 In–O and 4 Zn–O", "bonds_made": "3 In–O, 1 Ga–O and 3 Zn–O"}, "atoms_within_3.5_Å_xyz": "O 1.52 0.02 -0.16; Ga 0.73 0.37 1.51; Zn 0.96 -1.79 -0.61; O -1.11 -0.05 1.81; O -1.47 -0.08 -1.71; In -0.12 1.48 -1.86; In -2.40 -0.79 0.12; O -1.02 -2.57 -0.32; O -1.37 2.57 -0.33; O 1.07 2.09 1.95; O 1.28 -0.94 2.75; O 1.34 2.77 -1.18", "formation_energy_eV": {"r²SCAN": 2.33, "HSE06": 2.6, "DD-PBE0": 3.54, "HISS": 3.73, "HSE06, relaxed": 2.62}, "of_which_the_images'_correction_in_r²SCAN_eV": 0.33}, {"charge": "+1", "starting_structures": "2, of which 2 gave electrons to the conduction band", "no_form": "r²SCAN found none here, and the hybrids weren't tried."}, {"charge": "0", "starting_structures": "35, of which 10 gave electrons to the conduction band", "trapped_electrons": {"of_the_highest_filled_level": "Ga with 3 O has 19% (and gains 0.62 e), In with 4 O has 15% (and gains 0.47 e)", "closest_of_those_metals": "Ga–In at 2.75 Å, against 3.57 in the perfect film"}, "film's_change": {"furthest_move": "O by 0.69 Å", "move_over_0.5_Å": "1 O"}, "atoms_within_3.5_Å_xyz": "Ga 0.79 0.31 1.30; In -1.66 -0.45 0.31; O 1.93 -0.01 -0.20; Zn 1.11 -1.70 -0.65; O -1.37 -0.03 -1.79; In -0.10 1.57 -1.98; O -1.05 -2.56 -0.26; O -1.40 2.57 -0.31; O 0.98 2.03 1.93; O -1.92 -0.10 2.50; O 1.19 -0.88 2.79; O 1.31 2.81 -1.19", "trapped_electrons'_Kohn–Sham_level_eV": {"r²SCAN": -0.62, "HSE06": -1.2, "DD-PBE0": -2.07, "HISS": -1.68, "HSE06, relaxed": -1.36}, "formation_energy_eV": {"r²SCAN": 3.43, "HSE06": 3.26, "DD-PBE0": 3.36, "HISS": 3.81, "HSE06, relaxed": 3.25}}], "level_(+2/0)_from_the_conduction_edge_eV": {"r²SCAN": 0.55, "HSE06": 0.33, "DD-PBE0": -0.09, "HISS": 0.04, "HSE06, relaxed": 0.31}, "stable_charge_at_the_conduction_edge,_before_any_hop": {"r²SCAN": "+2", "HSE06": "+2", "DD-PBE0": "0", "HISS": "+2", "HSE06, relaxed": "+2"}, "those_methods_agree_on_it": false, "repeats": [{"method": "r²SCAN in VASP 6.6.1, with its usual PAW potentials (In_d, Ga_d, Zn, O and H), at 600 eV and at the same k-point and structures. Where a filled level lies within 0.5 eV of the conduction edge, the lower of a singlet and a triplet is taken. A charged cell's PBEsol start warns of BRMIX, as it begins from neutral atoms. The gases, the alignment, the gap and the edge are VASP's own, the last two from a run at Γ alone.", "cell's_gap_eV": 1.31, "formation_energy_by_charge_eV": {"+2": 2.31, "0": 3.41}, "level_(+2/0)_from_the_conduction_edge_eV": 0.55}, {"method": "Exact exchange with RPA correlation in our DFT code, on r²SCAN's orbitals, with a screening cutoff of 200 eV and at the same k-point and structures. The program warns of so coarse a mesh, but in one InGaZnO₄ cell a 2×2×2 one moved a level and two barriers by under 0.01 eV (about 1% of a barrier). The gap and the edge are G₀W₀'s, on r²SCAN, with a 2×2×2 mesh and a screening cutoff of 100 eV, and the images' correction is r²SCAN's.", "cell's_gap_eV": 3.1, "level_(+2/0)_from_the_conduction_edge_eV": -0.07}], "notes": ["At charge +2, the film doesn't go back once the defect is undone, but in r²SCAN stays 0.21 eV over where it began."], "note_on_the_runs": "A run of rough relaxations has up to four, with the time of all and the steps of the longest.", "run_times": ["rough r²SCAN relaxations of a search, in our DFT code, 24 runs (173 to 174 atoms): 37 to 423 s each on 8 vCPUs (AMD EPYC).", "relaxations with a learned potential, and not DFT, 2 runs (173 atoms): 8 to 10 s each on one shared H100.", "rough r²SCAN relaxations of a search, in our DFT code, 9 runs (173 to 174 atoms): 169 to 972 s each on 4 vCPUs (AMD EPYC, Intel Xeon).", "r²SCAN relaxation and single point, in our DFT code, 3 runs (173 to 174 atoms): 156 to 202 s each on 8 vCPUs (AMD EPYC).", "single points in HSE06, DD-PBE0, HISS, with the search for lower states, in our DFT code, 2 runs (173 atoms): 42 to 46 s each on one H100.", "HSE06 relaxation and single point, in our DFT code, 2 runs (173 atoms): 24 to 25 s each on one H100.", "the molecule O₂ in each method, in our DFT code (2 atoms): 42 s on one H200.", "r²SCAN force constants by finite differences, in our DFT code (174 atoms): 170 s on 8 vCPUs (AMD EPYC).", "single point with r²SCAN, then GW, in our DFT code (174 atoms): 42 s on one H100.", "single point with r²SCAN, then the RPA, in our DFT code, 2 runs (173 atoms): 97 to 99 s each on one H100.", "rough r²SCAN relaxations of a search, in our DFT code (174 atoms): 13 s on one H200.", "r²SCAN relaxation and single point, in our DFT code (174 atoms): 17 s on one H200.", "single points in HSE06, DD-PBE0, HISS, with the search for lower states, in our DFT code (174 atoms): 57 s on one H200.", "HSE06 relaxation and single point, in our DFT code (174 atoms): 25 s on one H200.", "single points in r²SCAN, HSE06, DD-PBE0, HISS, with the search for lower states, in our DFT code (174 atoms): 138 s on one H200.", "single points in HSE06, with the search for lower states, in our DFT code (174 atoms): 40 s on one H200."]}